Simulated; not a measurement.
{"formula": "C10H12CdN10O12", "space_group": "P-1", "property": "electric field gradients and quadrupole couplings", "method": {"name": "r²SCAN+rVV10", "program": "dft", "known_error": "In our tests on 74 crystals, 83 quadrupole couplings of various elements lay typically 10% from the measured ones, and within 25% four times in five, though small ones can be far off."}, "notes": ["The gradients are for atoms at rest. Vzz is the tensor's principal value of largest size. A coupling is the size of eQVzz/h, for the isotope's tabulated quadrupole moment Q (Stone, IAEA, INDC(NDS)-0833, 2021). A site's number counts its element's sites in the structure's order.", "Our tests had no ²H, and no ¹⁴N in a molecule. Where water or a CH₃, NH₃ or NH₄ group turns, a measured coupling is an average, and can be far smaller.", "The remaining notes are on the crystal's structure and ground state.", "In a crystal of molecules, the gap in r²SCAN+rVV10 was typically 35 to 45% narrower than by G₀W₀ in our tests."], "caution": "Some of these results are doubtful; see the notes after them.", "values": {"sites": {"Cd": {"Vzz_1e21_V_per_m2": 9.55, "asymmetry": 0.3}, "C1": {"Vzz_1e21_V_per_m2": -3.02, "asymmetry": 0.58}, "C2": {"Vzz_1e21_V_per_m2": -1.89, "asymmetry": 0.47}, "C3": {"Vzz_1e21_V_per_m2": -0.177, "asymmetry": 0.44}, "C4": {"Vzz_1e21_V_per_m2": 2.16, "asymmetry": 0.77}, "C5": {"Vzz_1e21_V_per_m2": 3.24, "asymmetry": 0.69}, "O1": {"Vzz_1e21_V_per_m2": 21.1, "asymmetry": 0.84, "isotope": "17O", "quadrupole_coupling_size_MHz": 13.1, "highest_NQR_line_MHz": 3.55}, "O2": {"Vzz_1e21_V_per_m2": 22.5, "asymmetry": 0.62, "isotope": "17O", "quadrupole_coupling_size_MHz": 13.9, "highest_NQR_line_MHz": 3.92}, "O3": {"Vzz_1e21_V_per_m2": 20.7, "asymmetry": 0.98, "isotope": "17O", "quadrupole_coupling_size_MHz": 12.8, "highest_NQR_line_MHz": 3.41}, "O4": {"Vzz_1e21_V_per_m2": -14.8, "asymmetry": 0.67, "isotope": "17O", "quadrupole_coupling_size_MHz": 9.17, "highest_NQR_line_MHz": 2.56}, "O5": {"Vzz_1e21_V_per_m2": -13.5, "asymmetry": 0.61, "isotope": "17O", "quadrupole_coupling_size_MHz": 8.33, "highest_NQR_line_MHz": 2.35}, "O6": {"Vzz_1e21_V_per_m2": -13.1, "asymmetry": 0.58, "isotope": "17O", "quadrupole_coupling_size_MHz": 8.14, "highest_NQR_line_MHz": 2.31}, "N1": {"Vzz_1e21_V_per_m2": 0.78, "asymmetry": 0.27, "Vzz_axis": "towards a neighbouring O", "isotope": "14N", "quadrupole_coupling_size_MHz": 0.386, "highest_NQR_line_MHz": 0.315}, "N2": {"Vzz_1e21_V_per_m2": 8.55, "asymmetry": 0.22, "Vzz_axis": "at 55° to its shortest bond (to C)", "isotope": "14N", "quadrupole_coupling_size_MHz": 4.22, "highest_NQR_line_MHz": 3.4}, "N3": {"Vzz_1e21_V_per_m2": 6.28, "asymmetry": 0.78, "Vzz_axis": "towards a neighbouring N", "isotope": "14N", "quadrupole_coupling_size_MHz": 3.1, "highest_NQR_line_MHz": 2.93}, "N4": {"Vzz_1e21_V_per_m2": -7.5, "asymmetry": 0.42, "Vzz_axis": "at 90° to the line to its nearest atom, an H", "isotope": "14N", "quadrupole_coupling_size_MHz": 3.71, "highest_NQR_line_MHz": 3.16}, "N5": {"Vzz_1e21_V_per_m2": -6.11, "asymmetry": 0.56, "Vzz_axis": "at 88° to the line to its nearest atom, an H", "isotope": "14N", "quadrupole_coupling_size_MHz": 3.02, "highest_NQR_line_MHz": 2.69}, "H1": {"Vzz_1e21_V_per_m2": 2.76, "asymmetry": 0.19, "isotope": "2H", "quadrupole_coupling_size_MHz": 0.191, "highest_NQR_line_MHz": 0.152}, "H2": {"Vzz_1e21_V_per_m2": 2.64, "asymmetry": 0.06, "isotope": "2H", "quadrupole_coupling_size_MHz": 0.183, "highest_NQR_line_MHz": 0.14}, "H3": {"Vzz_1e21_V_per_m2": 3.11, "asymmetry": 0.15, "isotope": "2H", "quadrupole_coupling_size_MHz": 0.215, "highest_NQR_line_MHz": 0.17}, "H4": {"Vzz_1e21_V_per_m2": 3.66, "asymmetry": 0.13, "isotope": "2H", "quadrupole_coupling_size_MHz": 0.253, "highest_NQR_line_MHz": 0.198}, "H5": {"Vzz_1e21_V_per_m2": 3.78, "asymmetry": 0.12, "isotope": "2H", "quadrupole_coupling_size_MHz": 0.261, "highest_NQR_line_MHz": 0.204}, "H6": {"Vzz_1e21_V_per_m2": 2.64, "asymmetry": 0.21, "isotope": "2H", "quadrupole_coupling_size_MHz": 0.182, "highest_NQR_line_MHz": 0.147}}}, "structure": {"cell": {"a": 6.857, "b": 8.019, "c": 8.865, "alpha": 110.33, "beta": 100.64, "gamma": 104.48}, "sites": [["Cd", "1a", 0, 0, 0], ["C", "2i", 0.2271, 0.9386, 0.5467], ["C", "2i", 0.2312, 0.1869, 0.7624], ["C", "2i", 0.2838, 0.1345, 0.6105], ["C", "2i", 0.3407, 0.5113, 0.8114], ["C", "2i", 0.3719, 0.2764, 0.5558], ["O", "2i", 0.0648, 0.4746, 0.3564], ["O", "2i", 0.1616, 0.3202, 0.1439], ["O", "2i", 0.1939, 0.612, 0.2069], ["O", "2i", 0.2681, 0.9376, 0.1303], ["O", "2i", 0.3715, 0.6787, 0.8944], ["O", "2i", 0.4324, 0.2515, 0.4287], ["N", "2i", 0.1378, 0.4706, 0.2369], ["N", "2i", 0.1501, 0.037, 0.7923], ["N", "2i", 0.1503, 0.8876, 0.6575], ["N", "2i", 0.2622, 0.3708, 0.8604], ["N", "2i", 0.3873, 0.4552, 0.6602], ["H", "2i", 0.0849, 0.753, 0.6487], ["H", "2i", 0.2318, 0.8358, 0.431], ["H", "2i", 0.2266, 0.4057, 0.9718], ["H", "2i", 0.3344, 0.8542, 0.0678], ["H", "2i", 0.368, 0.0404, 0.2331], ["H", "2i", 0.45, 0.5642, 0.6277]], "relaxed_in": "r²SCAN+rVV10", "starting_structure": "a measured one from the Crystallography Open Database"}, "ground_state": {"method": "r²SCAN+rVV10", "program": "dft", "energy_above_hull_meV_per_atom": 288, "magnetic_order": "none"}, "notes_on_the_results": {"notes": ["By Löwdin's projections, N2's p orbital along the axis of Vzz holds 1.00 electrons, and the two across it 1.45 each on average; N3's p orbital along the axis of Vzz holds 1.06 electrons, and the two across it 1.39 each on average; N4's p orbital along the axis of Vzz holds 1.58 electrons, and the two across it 1.24 each on average. These counts move charge from anions to cations, so they compare only between sites with like neighbours, and to about 0.03 electron. In our tests such counts followed large changes of a gradient, but not always those of about 10%.", "Where the asymmetry is near 1, Vzz's sign and axis say little.", "The remaining notes are on the crystal's structure and ground state.", "Its volume ends 6% smaller than in the measured structure from which it began. The calculation leaves out thermal and zero-point expansion."]}, "run_times": {"this_property": ["r²SCAN+rVV10 single point with electric field gradients (45 atoms, 96 k-points): 23 s on 16 vCPUs (AMD EPYC).", "r²SCAN+rVV10 single point (45 atoms, 96 k-points): 39 s on 16 vCPUs (AMD EPYC).", "Together these used 17 vCPU-minutes."]}}